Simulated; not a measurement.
{"material": "amorphous Hf₅₄Al₂₃Sr₂₃ oxide", "nominal_atomic_percent": {"Al": 8.66, "Hf": 20.34, "O": 62.34, "Sr": 8.66}, "how_its_cells_were_made": "The learned potential PET-MAD-S 1.6 cooled 6 melts of about 99 atoms (starting temperature 4300 to 4500 K) at 94 to 99 K/ps, with its pressure corrected to DFT's, to 45% of their starting temperature, and then to 300 K in a few ps. VASP, in r²SCAN+rVV10 without spin, then relaxed each glass's atoms and volume at 0 K. Springs kept the hot anions from pairing. So fast a quench leaves more disorder than a real glass has, and the composition may really crystallise or unmix.", "cell": "Number 4 of 6. One cell's values scatter about the glass's.", "atoms_in_the_cell": {"Al": 8, "Hf": 20, "O": 61, "Sr": 9}, "structure": {"method": "A learned potential's quench, last relaxed in r²SCAN+rVV10 by our DFT code.", "cubic_cell_side_angstrom": 11.072, "positions_angstrom": {"Al": [[10.36, 7.27, 7.66], [4.29, 8.21, 3.3], [6.16, 10.3, 2.96], [8.33, 7.4, 9.73], [5.76, 9.13, 5.79], [8.53, 9.55, 0.82], [6.81, 4.57, 9.84], [1.28, 3.61, 10.01]], "Hf": [[6.47, 5.95, 4.26], [7.58, 1.07, 5.44], [8.29, 1.45, 2.44], [2.09, 8.78, 4.97], [7.22, 6.34, 7.12], [0.41, 6.17, 4.57], [5.02, 2.03, 2.36], [10.88, 0.85, 10.72], [8.99, 10.63, 8.28], [3.41, 4.9, 4.15], [5.78, 9.22, 9.49], [2.22, 2.99, 7.4], [0.62, 9.55, 2.32], [5.15, 3.91, 6.73], [10.89, 0.94, 5.21], [4.08, 3.21, 10.23], [0.02, 8.64, 10.1], [5.59, 0.78, 8.0], [9.54, 3.92, 4.5], [7.63, 1.69, 10.45]], "O": [[5.84, 2.26, 9.42], [3.09, 4.13, 5.97], [9.04, 6.19, 8.15], [11.02, 2.5, 3.97], [8.2, 3.52, 10.1], [0.89, 0.29, 1.32], [4.49, 10.87, 9.48], [5.76, 8.65, 2.57], [4.22, 8.82, 4.95], [7.4, 0.02, 7.11], [4.48, 6.43, 3.2], [7.48, 10.59, 1.84], [10.1, 5.51, 3.35], [1.74, 5.19, 3.07], [2.27, 2.23, 9.4], [7.34, 5.99, 2.6], [9.49, 1.32, 9.1], [0.11, 2.88, 11.03], [7.13, 10.96, 9.49], [5.27, 5.98, 6.47], [4.43, 8.26, 10.54], [1.07, 1.56, 6.65], [3.87, 4.16, 8.35], [6.62, 1.59, 3.69], [0.47, 8.06, 3.73], [5.37, 4.56, 10.87], [9.62, 10.16, 10.59], [3.84, 1.95, 0.72], [9.77, 9.26, 2.09], [6.32, 2.24, 6.52], [4.68, 0.12, 2.55], [6.68, 4.6, 8.06], [7.37, 8.64, 10.86], [2.48, 4.45, 10.97], [0.82, 10.53, 9.62], [9.91, 10.71, 6.51], [9.75, 7.37, 10.86], [9.09, 0.44, 4.04], [10.52, 7.42, 5.97], [6.92, 7.73, 5.5], [6.62, 10.27, 4.72], [9.18, 1.28, 0.69], [0.95, 10.53, 4.29], [0.9, 4.2, 8.41], [2.37, 6.69, 5.17], [0.7, 7.33, 8.73], [7.52, 6.01, 10.45], [9.13, 2.34, 5.87], [1.21, 8.57, 0.63], [3.93, 1.72, 7.27], [9.49, 8.65, 8.5], [10.94, 4.66, 5.78], [3.58, 3.16, 3.16], [2.12, 8.9, 6.85], [6.9, 7.79, 8.48], [5.42, 4.27, 4.6], [8.67, 3.33, 2.78], [7.95, 5.18, 5.47], [2.76, 8.8, 2.73], [5.28, 9.72, 7.4], [6.68, 2.07, 1.12]], "Sr": [[3.31, 10.5, 0.53], [9.12, 5.15, 1.13], [5.92, 6.84, 0.88], [2.4, 6.55, 1.14], [1.46, 2.79, 2.11], [2.85, 6.58, 7.61], [9.14, 8.93, 4.56], [2.44, 10.88, 7.98], [9.59, 3.69, 7.94]]}}, "density": {"method": "The volume that VASP's r²SCAN+rVV10 gave after the learned potential's quench.", "known_error": "It was 4% from the measured density (root mean square) in 45 oxide glasses and dense films.", "g_per_cm3": 6.79}, "thermal_conductivity": {"method": "Calculated by the harmonic theory of Allen and Feldman, in r²SCAN+rVV10 without spin, by our plane-wave PAW DFT code. That relaxed the cell's atoms again at its volume, to 0.003 eV/Å, and found its force constants by perturbation theory, at 500 eV and Γ. They were interpolated to 4×4×4 wavevectors, with the long-ranged forces of the Born charges. A mode's diffusivity sums its couplings to the others by the heat flux, and we gave that sum's delta function a Gaussian's standard deviation of 1.1 meV, which is four spacings of the lower half of the modes. The modes have Bose–Einstein statistics, and the structure is frozen at every temperature. Anharmonicity, the long free paths of sound waves, any electrons' heat and a film's interfaces are left out.", "known_error": "It usually reads low, and it failed its check on films. For about 55 bulk oxide glasses at room temperature, it gave a median 0.8 of the measured value, and 0.65 to 1.1 for eight in ten. About a quarter of those were measured as diffusivities, which we multiplied by our own heat capacities. For 19 oxide and nitride films the median was 0.8 too, but that range was 0.5 to 1.6, and it predicted the changes between one laboratory's films no better than assuming none. In–Zn and In–Ga–Zn oxides read 0.45 to 0.75, and no oxide of Hf or Zr could be checked. Other temperatures are nearly unchecked, and the cold values can be much lower still, as Si₃N₄'s was at 100 K.", "at_300_k_w_per_m_k": 0.705, "along_x_y_and_z_at_300_k_w_per_m_k": [0.658, 0.71, 0.746], "by_temperature_w_per_m_k": {"100 K": 0.362, "150 K": 0.489, "200 K": 0.584, "250 K": 0.654, "300 K": 0.705, "400 K": 0.769, "500 K": 0.806, "600 K": 0.828}}, "dielectric_response": {"method": "Perturbation theory in r²SCAN+rVV10 by our DFT code, on a shifted 2×2×2 mesh, with the ions' part from the harmonic modes at Γ. One soft mode can dominate that part in a cell.", "known_error": "These weren't themselves checked against measurements. In 356 oxide cells both constants were a median 2% above those of a method in VASP, whose static constant erred by about 25% against measured oxides. That one was 1.6 to 1.8 times too high for five of nine films with much La or Zr, and only 0.4 to 0.6 of the four highest measured constants, those of Nb₂O₅, SrTa₂O₆, LaLuO₃ and a bismuth borate.", "electronic_dielectric_constant": 3.57, "static_dielectric_constant": 15.2, "mean_born_charges_e": {"Al": 2.77, "Hf": 4.61, "O": -2.26, "Sr": 2.6}}, "run_times": ["r²SCAN+rVV10 relaxation, perturbation theory with a field and Allen–Feldman sums in our DFT code (98 atoms): 750 s on 16 vCPUs (AMD EPYC)."]}